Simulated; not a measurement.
{"formula": "La5Fe3Al2", "space_group": "I2_13", "property": "altermagnetism and spin splitting", "method": {"name": "r²SCAN", "program": "dft", "known_error": "Its classing of a given order agreed with a second analysis for all 137 antiferromagnets in our tests, so it is as sure as the calculated order and structure."}, "notes": ["The remaining notes are on the crystal's structure and ground state.", "r²SCAN puts the magnetic metals Cr, Fe and Co too low in energy beside many of their compounds, so one that has been made can seem unstable, most of all where that element is among its competing phases.", "r²SCAN can give a metal moments that are too large, or that the real one lacks, and can choose the wrong order."], "caution": "The crystal's structure or ground state is in some doubt; see the notes after the results.", "values": {"is_altermagnet": false, "largest_spin_moment_within_a_sphere_μB": 2.36}, "structure": {"cell": {"a": 9.975}, "sites": [["La", "8a", 0.1035, 0.1035, 0.1035], ["La", "12b", 0.44, 0, 0.25], ["Fe", "12b", 0.8577, 0, 0.25], ["Al", "8a", 0.2932, 0.2932, 0.2932]], "relaxed_in": "r²SCAN", "starting_structure": "a guess, made by putting other elements into another crystal's structure, and relaxing or resizing it with learned potentials"}, "ground_state": {"method": "r²SCAN", "program": "dft", "energy_above_hull_meV_per_atom": 214, "magnetic_order": "antiferromagnetic"}, "notes_on_the_results": {"notes": ["In the calculated order, spins are opposed in 2/3 of the Fe–Fe pairs at 4.48 Å and in 1/3 at 4.85 Å. The real crystal's pattern can be another.", "It isn't an altermagnet, since a translation takes one spin's atoms to the other's, which makes the two spins' bands the same at every k-point. None of the orders that were searched is one.", "The remaining notes are on the crystal's structure and ground state.", "A non-collinear magnetic order, of which none was calculated, is likely to be lower.", "In its magnetic order, a distortion strains the crystal by up to 0.8% and shifts atoms by up to 0.05 Å, which is averaged out in the structure that is given."]}}